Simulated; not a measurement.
{"formula": "CsBe2P3O10", "space_group": "C2/c", "property": "spin–orbit splittings at the band edges", "method": {"name": "r²SCAN with spin–orbit coupling", "program": "dft", "known_error": "In our tests on 11 semiconductors with no atom heavier than tellurium, r²SCAN's split-off energies were typically 5% under the measured ones (in Carrier and Wei, arXiv:cond-mat/0403409), while its gaps are usually too narrow, and its spin splittings have had only one test against measurement (Sakano et al., arXiv:1205.3005)."}, "notes": ["The bands, and so the gap, were made self-consistent with spin–orbit coupling, with no atom moved.", "The crystal has an inversion, which with time reversal keeps every level twofold, so no band's spins are split.", "Coordinates of k are in the reciprocal axes of the conventional cell.", "The remaining notes are on the crystal's structure and ground state.", "The gap in r²SCAN is typically 20 to 30% too narrow, by our tests."], "values": {"r²SCAN_gap_without_the_coupling_eV": 6.49, "r²SCAN_gap_with_the_coupling_eV": 6.5, "valence_top_at": "near k = (0.17, 0, −0.5)", "conduction_bottom_at": "Γ", "valence_spin_splitting_meV": 0, "valence_spin_splitting_coefficient_α_eV_Å": 0, "conduction_spin_splitting_meV": 0, "conduction_spin_splitting_coefficient_α_eV_Å": 0}, "structure": {"cell": {"a": 12.244, "b": 8.878, "c": 9.027, "beta": 115.51}, "sites": [["Cs", "4e", 0, 0.2073, 0.25], ["Be", "8f", 0.2517, 0.0491, 0.0688], ["P", "4e", 0, 0.6376, 0.25], ["P", "8f", 0.1907, 0.1787, 0.755], ["O", "8f", 0.0554, 0.2539, 0.6597], ["O", "8f", 0.1003, 0.4519, 0.8772], ["O", "8f", 0.1803, 0.0652, 0.8731], ["O", "8f", 0.2119, 0.1093, 0.6176], ["O", "8f", 0.2251, 0.1911, 0.1626]], "relaxed_in": "r²SCAN", "starting_structure": "a guess, made by putting other elements into another crystal's structure, and relaxing or resizing it with learned potentials"}, "ground_state": {"method": "r²SCAN", "program": "dft", "energy_above_hull_meV_per_atom": 0, "magnetic_order": "none"}, "notes_on_the_results": {"notes": ["Without the coupling, neither edge is a threefold level that lies clear of the other bands, so no split-off energy is given."]}, "run_times": {"this_property": ["r²SCAN+SOC single point with band energies (32 atoms, 24 k-points, with a search for the band edges over many further k-points): 32 s on 16 vCPUs (Intel Xeon)."]}}